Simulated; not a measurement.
{"formula": "Ag2S", "space_group": "Cmcm", "property": "refractive index and optical absorption", "method": {"name": "r²SCAN by independent particles, moved to HSE06's gap, without excitons, local fields, phonons or spin–orbit coupling", "program": "dft", "known_error": "In our tests on 54 crystals with direct gaps over 1.2 eV, it missed the refractive index measured below the gap by 3% on average, while Abbe numbers were about a quarter too high, and absorption near the edge was often only half the measured."}, "notes": ["The onsets share the error of HSE06's gap. In our tests on 80 compounds of Cu or Ag, HSE06 missed the measured gap by 0.35 eV on average, and was usually too narrow.", "Coordinates of k are in the reciprocal axes of the conventional cell.", "The remaining notes are on the crystal's structure and ground state.", "r²SCAN puts Cu's and Ag's filled d levels too high, so such a compound's gap is typically 0.6 to 1.1 eV too narrow, and can close."], "caution": "The crystal's structure or ground state is in some doubt; see the notes after the results.", "values": {"refractive_index_at_long_wavelengths": 2.77, "electronic_permittivity": 7.65, "refractive_index_at_589_nm": 3.1, "refractive_index_at_589_nm_by_polarisation": {"along a": 3.28, "along b": 3.13, "along c": 2.89}, "birefringence_at_long_wavelengths": 0.22, "birefringence_at_589_nm": 0.399, "abbe_number": null, "onset_of_direct_absorption_at_1_per_μm_eV": 2.27, "onset_above_band_gap_eV": 0.18, "onset_of_direct_absorption_at_10_per_μm_eV": 2.81, "direct_absorption_at_589_nm_per_μm": 0, "efficiency_of_an_ideal_solar_cell_0.5_μm_thick_by_direct_absorption_percent": 14.2}, "measured": ["Measured on Ag2S (P21/c): refractive index 3.55 (at 589 nm, only one index listed).", "Measured on Ag2S (P21/c): refractive index 3.55 (at 589 nm)."], "structure": {"cell": {"a": 4.76, "b": 6.962, "c": 7.381}, "sites": [["Ag", "4a", 0, 0, 0], ["Ag", "4c", 0, 0.387, 0.25], ["S", "4c", 0, 0.7751, 0.25]], "relaxed_in": "r²SCAN", "starting_structure": "a calculated one from the Materials Project"}, "ground_state": {"method": "r²SCAN", "program": "dft", "energy_above_hull_meV_per_atom": 0, "magnetic_order": "none"}, "notes_on_the_results": {"notes": ["Every transition is moved up by 0.64 eV, which makes the least direct gap 2.25 eV, as in HSE06. The band gap in HSE06 is 2.09 eV, and without phonons nothing is absorbed between the two.", "The transition across r²SCAN's least direct gap, at a point near k = (0, 0.07, 0), is allowed: its Kane energy 2|p|²/m is 1.55 eV, as a mean over polarisations (4.7 along a, 0.00 along b and 0.00 along c).", "Some polarisation reaches 1 per μm at 2.25 eV, and at 2.63 eV all of them do, a spread of 0.38 eV. By axis, it is first reached at 2.25 eV along a, 2.55 eV along b and 2.63 eV along c.", "Up to 9 eV, the mean ε₂, smoothed by 0.1 eV, has peaks of 11 at 3.8 eV and 8.6 at 5.7 eV.", "The mean index rises by 0.3946 from 656 to 486 nm, for an Abbe number of 5.3, which doesn't count, since the crystal absorbs at or near those wavelengths.", "Sunlight (AM1.5G) offers 12.7 mA/cm² above the band gap of 2.09 eV, of which a film 500 nm thick on a mirror, with no reflection at its front, absorbs 8.6 by direct transitions. With only the radiative loss of a perfect absorber with that gap, a film's efficiency would be 14.2%.", "The remaining notes are on the crystal's structure and ground state.", "Only estimates put some other structures of this formula higher, so one may still be lower. They rest partly on a stored DFT result in the DFT code's r²SCAN+rVV10, shifted by a fit to the scale of the DFT code's r²SCAN, and partly on a structure that a learned potential relaxed, and DFT didn't."]}, "run_times": {"this_property": ["HSE06 single point with band energies (6 atoms, 144 k-points, bands at 6 k-points): 10 s on 16 vCPUs (AMD EPYC).", "r²SCAN single point with independent-particle optics (6 atoms, 144 k-points, 72-point k-mesh for the optics, 69 bands, k·p interpolation between the k-points): 32 s on 4 vCPUs (AMD EPYC).", "r²SCAN single point with independent-particle optics (6 atoms, 144 k-points, 1 k-point for the optics, 11 empty bands): 8 s on 4 vCPUs (AMD EPYC).", "Together these used 5.3 vCPU-minutes."]}}